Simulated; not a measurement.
{"formula": "MgTaVO6", "space_group": "P4_2nm", "property": "band gap under pressure", "method": {"name": "r²SCAN, from cells of slightly less and more volume with the shape and atoms relaxed, at 0 K", "program": "dft", "known_error": "In our tests of r²SCAN on nine mostly stiff crystals without moments, the gap's dE/d ln V was on average 1.0 eV from the measured one and its dE/dP 7 meV per GPa, though a soft crystal's error per GPa can be many times that."}, "notes": ["The slopes leave out spin–orbit coupling, which can change them.", "The remaining notes are on the crystal's structure and ground state.", "The gap in r²SCAN is typically 20 to 30% too narrow, by our tests."], "caution": "Some of these results are doubtful; see the notes after them.", "values": {"gap_slope_with_pressure_meV_per_GPa": 9.3, "gap_slope_with_log_volume_eV": -1.8, "least_direct_gap_slope_with_log_volume_eV": -2.32, "hydrostatic_bulk_modulus_GPa": 193}, "structure": {"cell": {"a": 4.637, "c": 8.896}, "sites": [["Mg", "2a", 0, 0, 0], ["Ta", "2a", 0, 0, 0.3328], ["V", "2a", 0, 0, 0.6686], ["O", "4c", 0.1866, 0.1866, 0.513], ["O", "4c", 0.1978, 0.1978, 0.8217], ["O", "4c", 0.2109, 0.2109, 0.1792]], "relaxed_in": "r²SCAN", "starting_structure": "a calculated one from the Alexandria database"}, "ground_state": {"method": "r²SCAN", "program": "dft", "energy_above_hull_meV_per_atom": 96, "band_gap_eV": 1.34, "band_gap_with_spin_orbit_eV": 1.33, "magnetic_order": "none"}, "notes_on_the_results": {"notes": ["With 2% less and more volume (steps of 0.02 in ln V), and the shape and atoms relaxed, the pressure changes by +4.05 and −3.66 GPa, which is a bulk modulus of 193 GPa. Each 1% of volume changes a by 0.39% and c by 0.22%.", "The r²SCAN gap changes by +33 meV when squeezed and by −39 meV when stretched, so dE/d ln V is −1.80 eV and dE/dP is 9.3 meV per GPa.", "The least direct gap changes by +49 meV when squeezed and by −44 meV when stretched, so its dE/d ln V is −2.32 eV and its dE/dP is 12.0 meV per GPa.", "A small strain leads to a lower energy, so the structure may be unstable, and these results are for it with its symmetry kept."]}, "run_times": {"this_property": ["r²SCAN relaxation in a fixed cell, 5 runs (18 atoms, 192 k-points): from 10 s (1 step) to 24 s (6 steps) on 16 vCPUs, summing to 82 s.", "r²SCAN single point with band energies, 3 runs (18 atoms, 75 k-points): from 16 s (bands at 32 k-points) to 19 s (bands at 31 k-points) on 4 vCPUs (AMD EPYC), summing to 52 s.", "Together these used 25 vCPU-minutes."]}}